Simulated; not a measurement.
{"formula": "PbSeO4", "space_group": "P2_1/c", "property": "electric field gradients and quadrupole couplings", "method": {"name": "r²SCAN", "program": "dft", "known_error": "In our tests on 74 crystals, 83 quadrupole couplings of various elements lay typically 10% from the measured ones, and within 25% four times in five, though small ones can be far off."}, "notes": ["The gradients are for atoms at rest. Vzz is the tensor's principal value of largest size. A coupling is the size of eQVzz/h, for the isotope's tabulated quadrupole moment Q (Stone, IAEA, INDC(NDS)-0833, 2021). A site's number counts its element's sites in the structure's order.", "Spin–orbit coupling is left out, which can move the gradients at and beside Pb. In our tests it moved some heavy elements' by next to nothing, and Bi's in Bi₂Se₃ by over half.", "We haven't compared a gradient at Pb with measurement, so the known error doesn't cover it.", "The remaining notes are on the crystal's structure and ground state.", "The gap in r²SCAN is typically 20 to 30% too narrow, by our tests.", "With spin–orbit coupling a gap in r²SCAN is usually too narrow, so it needn't be nearer the real one than the gap without."], "structure": {"cell": {"a": 6.972, "b": 7.429, "c": 8.79, "beta": 127.31}, "sites": [["Pb", "4e", 0.1887, 0.1474, 0.285], ["Se", "4e", 0.3147, 0.6639, 0.1957], ["O", "4e", 0.136, 0.6582, 0.6193], ["O", "4e", 0.1883, 0.5039, 0.2359], ["O", "4e", 0.3462, 0.609, 0.0285], ["O", "4e", 0.4063, 0.207, 0.1178]], "relaxed_in": "r²SCAN", "starting_structure": "a measured one from the Crystallography Open Database"}, "values": {"sites": {"Pb": {"Vzz_1e21_V_per_m2": 3.83, "asymmetry": 0.25}, "Se": {"Vzz_1e21_V_per_m2": 1.9, "asymmetry": 0.78}, "O1": {"Vzz_1e21_V_per_m2": 17.0, "asymmetry": 0.18, "Vzz_axis": "towards a neighbouring Se", "isotope": "17O", "quadrupole_coupling_size_MHz": 10.5, "highest_NQR_line_MHz": 3.14}, "O2": {"Vzz_1e21_V_per_m2": 17.5, "asymmetry": 0.12, "Vzz_axis": "towards a neighbouring Se", "isotope": "17O", "quadrupole_coupling_size_MHz": 10.9, "highest_NQR_line_MHz": 3.25}, "O3": {"Vzz_1e21_V_per_m2": 16.6, "asymmetry": 0.15, "Vzz_axis": "towards a neighbouring Se", "isotope": "17O", "quadrupole_coupling_size_MHz": 10.3, "highest_NQR_line_MHz": 3.07}, "O4": {"Vzz_1e21_V_per_m2": 17.3, "asymmetry": 0.15, "Vzz_axis": "towards a neighbouring Se", "isotope": "17O", "quadrupole_coupling_size_MHz": 10.7, "highest_NQR_line_MHz": 3.21}}}, "ground_state": {"method": "r²SCAN", "program": "dft", "energy_above_hull_meV_per_atom": 0, "magnetic_order": "none"}, "notes_on_the_results": {"notes": ["By Löwdin's projections, O1's p orbital along the axis of Vzz holds 1.36 electrons, and the two across it 1.79 each on average; O2's p orbital along the axis of Vzz holds 1.36 electrons, and the two across it 1.80 each on average; O4's p orbital along the axis of Vzz holds 1.36 electrons, and the two across it 1.80 each on average. These counts move charge from anions to cations, so they compare only between sites with like neighbours, and to about 0.03 electron. In our tests such counts followed large changes of a gradient, but not always those of about 10%."]}, "run_times": {"this_property": ["r²SCAN single point with electric field gradients (24 atoms, 120 k-points): 12 s on 16 vCPUs (AMD EPYC).", "r²SCAN single point (24 atoms, 120 k-points): 16 s on 16 vCPUs (AMD EPYC).", "Together these used 7.5 vCPU-minutes."]}}